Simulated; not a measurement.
{"molecule": "SnMe2(OH)", "what": "The cross section and rate for the ionisation of hydroxodimethyltin by electrons, with its polarisability, in the gas", "formula": "C2H7OSn", "ligands": {"Me": "methyl", "OH": "hydroxo"}, "about": "Each species is calculated as one molecule in vacuum, in its lowest form found. Molecules are chosen to fill series, and some have never been made.", "series": ["The ions of MMe2(OH), in the gas", "The ions of Sn(OH)X2, in the gas", "The ions of SnMe2X, in the gas", "The ions of SnMeₙ(OH), in the gas", "The ions of SnMe₃₋ₙ(OH)ₙ, in the gas", "The ions of SnMe2(OH)ₙ, in the gas"], "method": {"structure": "The lowest form found of the neutral, a doublet, from starts that the learned potential OrbMol-v2 proposed. It was relaxed in ωB97X-D3(BJ), in PySCF.", "cross_section": "The binary-encounter-Bethe (BEB) model of Kim and Rudd (Phys. Rev. A 50, 3954), a formula with no fitted constant, on the binding and kinetic energies of Hartree–Fock orbitals from PySCF 2.15.1. Those are in def2-TZVP. The level with the largest share (94%) of the orbital that ωB97X-D3(BJ)'s ion lacks is moved to ωB97M-V's vertical ionisation energy, as is any that lies above that, and the others keep Hartree–Fock's energies, which are often too deep. The rates depend strongly on those levels, so they're rougher than the peak. It's the total over all the ions that a collision gives, but leaves out excitation followed by autoionisation. Orbitals of like energies are listed together. Atoms beyond Ne have that basis uncontracted, and SBKJC core potentials, after Huo and Kim (Chem. Phys. Lett. 319, 576). Ionisation from those cores is left out.", "on_G₀W₀'s_levels": "The same sum, on ωB97X-D3(BJ)'s orbitals in that basis, with their binding energies from PySCF's G₀W₀ (density-fitted, by analytic continuation), and with no level moved. Each estimates a band of the photoelectron spectrum, without spin–orbit coupling, though beyond about 20 eV a real band often breaks up into satellites. Levels that DFT puts deeper than 40 eV only keep DFT's energies, and are marked so. A level's make-up is Löwdin's, in the free atoms' orbitals. Each spin has levels of its own, which only roughly stand for the ion's multiplets.", "dipole_and_polarisability": "ωB97M-V without its VV10 term, in PySCF, with all electrons in x2c-TZVPPall and diffuse functions. The polarisability is the electronic part alone, from the dipole in small static fields."}, "checks_against_measurements": ["On 13 measured peak cross sections of main-group molecules (etchants, CO2 and halides of Si, Ga, Ge and Sn), BEB on Hartree–Fock's levels is off by a mean of 1.54 Å² (20.6%), and it misses the limits that were set beforehand (20% in values, 50% in their differences, and 85% of those with the right sign). Its mean signed error is -9.8%, and its largest is 3.71 Å². Its differences between related molecules are 38% off, and 10 of the 11 that are clearly not zero have the right sign. On those 13, BEB on G₀W₀'s levels is off by 22.7%, and misses the limits too. On 7 more (alcohols, oxides of nitrogen and C2H2), which are too few to judge, the two are off by 12.5% and 20.6%, or 16.1% and 19.5% with a rough value for SiMe4.", "The rates, and the cross sections away from the peak, aren't checked.", "On 240 measured photoelectron bands up to 20 eV, of 50 small closed-shell molecules with no metal (matched in order), G₀W₀ is off by a mean of 0.24 eV (1.6%) and at most 1.0 eV, which passes the limit of 3% that was set beforehand. On 58 measured first bands of closed shells, many with heavy atoms, G₀W₀ is off by a mean of 0.15 eV (1.3%) and at most 0.5 eV, which passes the limit of 3% that was set beforehand. Radicals' aren't checked.", "On 16 measured polarisabilities (of hydrides, halides, three metallocenes and OsO4), ωB97M-V is off by a mean of 0.31 Å³ (3.6%), which passes the limit of 6% that was set beforehand, as do its trends. It had no case like this one, so this counts as unchecked."], "vertical_ionisation_energy_eV": {"ωB97M-V": 7.58, "PBE0-D3(BJ)": 7.54, "r²SCAN-D4": 7.53, "B2GP-PLYP-D3(BJ)": 7.51, "CCSD(T)": 7.55}, "Hartree–Fock_orbitals_[binding_eV,kinetic_eV,electrons]": [[8.4, 20.1, 1, "moved to the ionisation energy"], [10.3, 26.2, 1], [11.1, 28.2, 1], [12.1, 41.3, 1], [12.5, 55.1, 1], [12.6, 47.4, 1], [13.2, 53.3, 1], [14.7, 36.3, 1], [15.0, 29.3, 1], [15.1, 26.1, 4], [15.3, 26.0, 3], [15.6, 32.0, 1], [17.5, 41.4, 1], [17.9, 36.8, 1], [25.2, 32.3, 3], [25.7, 31.4, 1], [34.5, 71.5, 2], [305.2, 435.9, 4], [558.3, 794.5, 2]], "BEB_cross_section_Å²": {"8 eV": 0.0705, "10 eV": 0.415, "12 eV": 0.877, "15 eV": 1.88, "20 eV": 4.53, "30 eV": 8.19, "50 eV": 11.1, "70 eV": 11.6, "100 eV": 11.2, "200 eV": 8.76, "500 eV": 5.09, "1000 eV": 3.07}, "its_peak": {"eV": 71, "Å²": 11.6}, "BEB_rate_coefficient_for_Maxwellian_electrons_m³_per_s": {"kT = 2 eV": {"value": 5.3e-16, "with_the_methods'_highest_and_lowest_ionisation_energies": [5.3e-16, 5.5e-16]}, "kT = 3 eV": {"value": 3.2e-15, "with_the_methods'_highest_and_lowest_ionisation_energies": [3.2e-15, 3.3e-15]}, "kT = 5 eV": {"value": 1.8e-14, "with_the_methods'_highest_and_lowest_ionisation_energies": [1.8e-14, 1.8e-14]}, "kT = 10 eV": {"value": 8.4e-14, "with_the_methods'_highest_and_lowest_ionisation_energies": [8.4e-14, 8.5e-14]}}, "on_G₀W₀'s_levels": {"G₀W₀_levels_[binding_eV,kinetic_eV,electrons,make-up]": [[7.8, 23.3, 1, "45% Sn 5p"], [10.0, 31.9, 1, "63% C 2p"], [10.5, 35.6, 1, "58% C 2p, 23% O 2p"], [11.0, 52.9, 1, "85% O 2p"], [11.3, 46.6, 2, "64% O 2p"], [11.6, 49.8, 1, "72% O 2p"], [13.7, 36.5, 1, "34% C 2p, 28% O 2p"], [14.0, 33.1, 1, "45% C 2p, 30% H 1s"], [14.2, 26.6, 6, "56% C 2p, 35% H 1s"], [14.5, 25.4, 1, "58% C 2p, 35% H 1s"], [14.5, 29.4, 1, "40% C 2p, 20% H 1s"], [16.3, 37.8, 1, "52% O 2p"], [16.5, 33.9, 1, "44% O 2p, 25% Sn 5s"], [22.2, 33.0, 3, "52% C 2s, 39% H 1s"], [22.5, 31.7, 1, "51% C 2s, 37% H 1s"], [29.5, 71.8, 2, "74% O 2s"], [279.3, 435.5, 4, "99% C 1s", "DFT's"], [522.0, 793.9, 2, "100% O 1s", "DFT's"]], "BEB_cross_section_Å²": {"8 eV": 0.0217, "10 eV": 0.315, "12 eV": 0.91, "15 eV": 2.27, "20 eV": 5.29, "30 eV": 9.31, "50 eV": 12.4, "70 eV": 12.9, "100 eV": 12.3, "200 eV": 9.61, "500 eV": 5.56, "1000 eV": 3.35}, "its_peak": {"eV": 70, "Å²": 12.9}, "BEB_rate_coefficient_for_Maxwellian_electrons_m³_per_s": {"kT = 2 eV": 5.2e-16, "kT = 3 eV": 3.4e-15, "kT = 5 eV": 2e-14, "kT = 10 eV": 9.6e-14}, "agreement": "Its first level, at 7.84 eV, is 3% above ωB97M-V's vertical ionisation energy. Its peak is 11% above that on Hartree–Fock's levels, and its rate at kT = 3 eV is 8% above theirs."}, "in_ωB97M-V": {"dipole_moment_D": 1.91, "mean_polarisability_Å³": 11.4}, "atoms_in_ωB97X-D3(BJ)_Å": "Sn 0.000 0.000 0.000; C 0.593 -1.216 -1.665; H -0.259 -1.425 -2.313; H 0.988 -2.153 -1.265; H 1.372 -0.716 -2.238; C -1.443 -1.021 1.240; H -1.676 -0.434 2.128; H -2.362 -1.204 0.681; H -1.004 -1.975 1.542; O 1.691 0.016 1.043; H 1.614 0.398 1.920", "run_times": ["ωB97X-D3(BJ) relaxations of a neutral species, with its vibrations, and its single points in four functionals and with spin–orbit coupling, and its ions at that structure, its Hartree–Fock orbitals and its dipole in small fields, in PySCF (11 atoms): 926 s on 4 vCPUs (AMD EPYC).", "ωB97X-D3(BJ) single points of a neutral and its cation, with the neutral's Hartree–Fock orbitals and G0W0 levels, in PySCF (11 atoms): 79 s on 4 vCPUs (Intel Xeon)."]}